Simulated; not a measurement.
{"formula": "La9Mg3Co2", "space_group": "P-3m1", "property": "relaxed structure and formation energy", "method": {"name": "r²SCAN", "program": "dft", "known_error": "On alloys and other crystals with few anions or none in our tests, it missed measured formation enthalpies by 0.05 eV per atom and volumes by 1.5% on average. Its competing phases and elements may have used any of our builds. Put on one zero, their energies agreed within 0.13 meV per atom in nine of ten, but about one magnetic run in fifty ended in another state."}, "notes": ["A learned potential took the relaxation's first steps, and DFT finished it. No distortion of lower symmetry was looked for, except any that an order of spins or orbitals brings, so the crystal may be unstable against one.", "The hull is built from a list of measured and predicted phases of these elements, in the same method. Most of those were relaxed by a learned potential and then loosely by DFT, which in a few left the potential's cell as it was.", "In our tests the cohesive energies of 22 transition metals missed by 0.4 eV per atom on average, and a compound carries its elements' errors in proportion.", "The states at the Fermi level are averaged over about 0.1 eV.", "A label such as La1 counts that element's sites, in the structure's order.", "The formation energy is relative to double hcp La, hcp Mg and ferromagnetic fcc Co (lower in r²SCAN than its usual form).", "Our list of phases has no other structure of this formula, so none was compared.", "r²SCAN puts the magnetic metals Cr, Fe and Co too low in energy beside many of their compounds, so one that has been made can seem unstable, most of all where that element is among its competing phases. In our tests, the formation energies of CoSb, Co₂P, Zr₂Co, HfCo₂, FeGe, FeSi and Cr₃Si lay about 0.1 to 0.2 eV per atom above measured ones, but those of Pt's alloys with Cr or Fe (CrPt₃, FePt, FePt₃ and Fe₃Pt) lay about as far below."], "caution": "Some of these results are doubtful; see the notes after them.", "structure": {"cell": {"a": 7.561, "c": 9.235}, "sites": [["La", "3e", 0.5, 0, 0], ["La", "6i", 0.1645, 0.8355, 0.3333], ["Mg", "1a", 0, 0, 0], ["Mg", "2d", "1/3", "2/3", 0.6572], ["Co", "2d", "1/3", "2/3", 0.1721]], "relaxed_in": "r²SCAN", "before_relaxation": {"source": "a calculated one from the Alexandria database", "space_group": "P-3m1", "cell": {"a": 7.562, "c": 9.198}, "sites": [["La", "3e", 0.5, 0, 0], ["La", "6i", 0.1633, 0.8367, 0.3366], ["Mg", "1a", 0, 0, 0], ["Mg", "2d", "1/3", "2/3", 0.6593], ["Co", "2d", "1/3", "2/3", 0.1799]]}}, "values": {"formation_energy_eV_per_atom": -0.031, "energy_above_hull_meV_per_atom": 53, "cohesive_energy_eV_per_atom": 3.6, "band_gap_eV": 0.0, "states_at_fermi_level_per_eV_per_atom": 1.38, "unenhanced_sommerfeld_coefficient_mJ_per_K2_per_mol_of_atoms": 3.26, "density_g_per_cm3": 5.23, "volume_Å3_per_atom": 32.66, "magnetic_order": "ferromagnetic", "kind_of_order_is_decided_in_this_method": false, "dimensions_of_bonding": 3, "is_polar": false, "nearest_neighbours_Å": {"La–Co": 2.66, "La–Mg": 3.72}, "neighbours": {"La1": "2 Co at 2.70 Å (180° apart), 8 La at 3.78 Å and 4 Mg (2 at 3.78 and 2 at 3.84 Å)", "La2": "1 Co at 2.66 Å, 4 Mg (1 at 3.72, 1 at 3.76 and 2 at 3.78 Å) and 8 La at 3.73 to 3.83 Å", "Mg1": "12 La (6 at 3.76 and 6 at 3.78 Å) [cuboctahedron]", "Mg2": "12 La (3 at 3.72, 6 at 3.78 and 3 at 3.84 Å) [cuboctahedron]", "Co": "6 La (3 at 2.66 and 3 at 2.70 Å) [octahedron]"}, "lowest_mixture_of_other_formulas": [{"formula": "La4Co", "space_group": "I4_1/amd", "share_of_atoms": 0.476, "formation_energy_eV_per_atom": -0.05, "structure_is_from": "Alexandria"}, {"formula": "LaMg", "space_group": "Pm-3m", "share_of_atoms": 0.429, "formation_energy_eV_per_atom": -0.125, "structure_is_from": "the Materials Project"}, {"formula": "LaCo", "space_group": "P6_3/mmc", "share_of_atoms": 0.095, "formation_energy_eV_per_atom": -0.07, "structure_is_from": "our own calculations"}], "energy_above_that_mixture_meV_per_atom": 53}, "notes_on_the_results": {"notes": ["The magnetic order is undecided, since the lowest states are too close to rank with confidence. DFT often gives a metal weak moments that the real one lacks, so this one's may not be real."]}, "run_times": {"relaxation_and_ground_state": ["The learned potential PET-OMat, first guess at the structure, which DFT may not use (14 atoms): 14 s on 4 vCPUs (AMD EPYC).", "r²SCAN single point, 2 runs (14 atoms): 22 s (135 k-points, light settings) and 31 s (18 k-points, spin-polarised) on 4 vCPUs (AMD EPYC).", "r²SCAN single point, 10 runs: from 11 s (14 atoms, 243 k-points) to 3.2 min (14 atoms, 135 k-points, spin-polarised, light settings) on 16 vCPUs (AMD EPYC), summing to 8.3 min.", "r²SCAN relaxation (14 atoms, 100 k-points, spin-polarised, 6 steps): 61 s on 16 vCPUs (AMD EPYC).", "r²SCAN single point with band energies (14 atoms, 243 k-points, bands at 84 k-points, spin-polarised): 88 s on 16 vCPUs (AMD EPYC).", "Together these used 3.0 vCPU-hours."]}}